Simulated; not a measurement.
{"formula": "Sr2CaAu4Ga3", "space_group": "P-4m2", "property": "optical response and colour of a metal", "method": {"name": "r²SCAN", "program": "dft", "known_error": "In our tests on 21 metals, its reflectance near 633 nm missed the measured one by 4 percentage points in the median, but by 19 to 28 in copper, TiN and AuAl₂, and in an earlier test by 38 in VN."}, "notes": ["The spectrum is that of independent particles, without local fields or spin–orbit coupling. The free electrons' damping isn't calculated, but taken as 0.1 eV. The transitions between bands are smeared by 0.1 eV, and their lifetimes, which would smooth peaks and dips, are left out.", "A reflectance is a flat surface's at normal incidence, and the colour is that of its mirror reflection in daylight. They and ε are means over polarisations. The film is free-standing and has that mean ε, and the sunlight is AM1.5G. The sphere is far smaller than the wavelength, and a value for a range is a mean over photon energy.", "r²SCAN puts the filled d bands of Au too high, so any transitions from them begin too low, in a true metal by some tenths of an eV.", "The lowest plasmon is taken as the first energy at which ε₁ rises through zero with an ε₂ under 2, or under 5 if that zero is sharp. The strongest peak of energy loss can lie far higher. Over 8 eV ε₁ often grazes zero, so the plasmon can be many eV wide, and another zero could have counted. Its energy hasn't been tested against measurement."], "values": {"unscreened_plasma_energy_of_free_electrons_eV": 4.27, "least_unscreened_plasma_energy_over_polarisations_eV": 3.49, "polarisation_of_plasmon_and_onset": "across c", "lowest_plasmon_eV": 11.41, "interband_onset_eV": null, "reflectance_percent": {"450 nm": 57, "550 nm": 60, "633 nm": 65, "650 nm": 66}, "permittivity_at_633_nm": {"ε1": -9.7, "ε2": 13}, "interband_ε2": {"0.5 eV": 83, "0.75 eV": 61, "1 eV": 28, "1.25 eV": 20, "1.5 eV": 25, "2 eV": 12, "3 eV": 6.8, "5 eV": 5.1}, "plasmonic_quality_−ε1/ε2_at_633_nm": 0.75, "colour_CIELAB": {"L*": 82, "a*": 1, "b*": 3, "C*": 3}, "sunlight_absorbed_by_an_opaque_piece_percent": 34, "daylight_through_a_10_nm_film_percent": 33, "width_of_hyperbolic_range_eV": 0.0, "absorption_of_a_small_sphere_in_water_um2_per_um3": {"400 to 700 nm": 24, "700 to 1350 nm": 5.5}, "mean_interband_ε2_from_800_to_2500_nm": 40}, "structure": {"cell": {"a": 4.546, "c": 11.228}, "sites": [["Sr", "2g", 0, 0.5, 0.274], ["Ca", "1a", 0, 0, 0], ["Au", "1c", 0.5, 0.5, 0.5], ["Au", "1d", 0, 0, 0.5], ["Au", "2g", 0, 0.5, 0.8432], ["Ga", "1b", 0.5, 0.5, 0], ["Ga", "2g", 0, 0.5, 0.6162]], "relaxed_in": "r²SCAN", "starting_structure": "a calculated one from the Alexandria database"}, "ground_state": {"method": "r²SCAN", "program": "dft", "energy_above_hull_meV_per_atom": 73, "magnetic_order": "none"}, "notes_on_the_results": {"notes": ["The free electrons' plasma energy is 4.27 eV (4.6 across c and 3.5 along c). The plasmon is given for light polarised across c, where the crystal conducts best. That polarisation's ε₁ first rises through zero at 4.20 eV, but with an ε₂ of 3.5 that is too damped to count as a plasmon. With such a loss a zero counts only if its width is under a fifth of its energy, and this one's width is 1.71 eV. The lowest zero that is sharp, or has little loss, is the plasmon at 11.41 eV. By axis, the lowest plasmons are: none under 8 eV (a zero at 4.20 eV is too damped) across c and 4.61 eV (a zero at 0.38 eV is too damped) along c.", "Up to 8 eV, the mean ε₂ of the transitions between bands has a local peak of 5.5 at 5.4 eV. For light polarised across c, the ε₂ of the transitions between bands is already over 1 at 0.3 eV, the lowest energy that is looked at, so no onset is given. A clear window, in which it stays under 1 just above the plasmon, is looked for only where the plasmon lies under 5 eV.", "At 633 nm, by axis, ε is −6.3 + 14i across c and −16 + 11i along c. Depending on the polarisation, it reflects 59% across c and 78% along c, a contrast of 19 points.", "Between 0.5 and 5 eV, a small sphere of it in water absorbs with its most prominent peak at 3.94 eV, where its cross-section for each volume is 92 μm² per μm³ and ε is −3.1 + 3.5i for the polarisation that absorbs most. The sphere's plasmon needs ε₁ near −3.5 and a small ε₂.", "From 4.20 eV to 4.61 eV, ε₁ is negative for one polarisation and positive for another, and that is the widest of several such stretches. But to count as hyperbolic it has to be larger in size than ε₂ in both, and no such range is 0.05 eV wide. Within that stretch it comes nearest at 4.51 eV, where ε is 1.2 + 4.0i across c and −0.72 + 2.2i along c."]}, "run_times": {"this_property": ["r²SCAN single point with independent-particle optics (10 atoms, 256 k-points, 128-point k-mesh for the optics, 157 bands, k·p interpolation between the k-points): 2.4 min on 4 vCPUs (AMD EPYC)."]}}